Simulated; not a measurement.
{"formula": "AgPH2S4", "space_group": "P1", "property": "band gap", "method": {"name": "HSE06, without phonons or spin–orbit coupling, but for the values that name the coupling", "program": "dft", "known_error": "In our tests on 80 compounds of Cu or Ag, HSE06 missed the measured gap by 0.35 eV on average, and was usually too narrow."}, "notes": ["Coordinates of k are in the reciprocal axes of the conventional cell."], "caution": "The crystal's structure or ground state is in some doubt; see the notes after the results.", "values": {"band_gap_eV": 3.55, "gap_type": "indirect, but nearly direct", "valence_top_at": "zone-boundary point k = (0.5, 0.5, 0.5)", "conduction_bottom_at": "zone-boundary point k = (0, 0.5, −0.5)", "least_direct_gap_eV": 3.58, "least_direct_gap_at": "zone-boundary point k = (0, 0.5, −0.5)", "band_gap_with_spin_orbit_eV": 3.54}, "structure": {"cell": {"a": 6.367, "b": 5.809, "c": 5.716, "alpha": 91.73, "beta": 64.24, "gamma": 63.61}, "sites": [["Ag", "1a", 0, 0, 0], ["P", "1a", 0.5109, 0.2347, 0.7853], ["H", "1a", 0.1405, 0.4556, 0.6301], ["H", "1a", 0.5981, 0.8411, 0.434], ["S", "1a", 0.3064, 0.5388, 0.6352], ["S", "1a", 0.2681, 0.17, 0.0988], ["S", "1a", 0.7855, 0.8835, 0.4465], ["S", "1a", 0.7437, 0.3512, 0.8295]], "relaxed_in": "r²SCAN", "starting_structure": "a calculated one from the Alexandria database"}, "ground_state": {"method": "r²SCAN", "program": "dft", "energy_above_hull_meV_per_atom": 17, "band_gap_eV": 2.74, "magnetic_order": "none"}, "notes_on_the_results": {"notes": ["The gap with spin–orbit coupling is HSE06's, less the 0.01 eV that the coupling takes from the gap in r²SCAN on this structure.", "The remaining notes are on the crystal's structure and ground state.", "The crystal's relaxation moved far from the starting structure."]}, "run_times": {"this_property": ["HSE06 single point with band energies (8 atoms, 4×4×4 k-mesh, bands at 3 k-points): 15 s on 16 vCPUs (Intel Xeon).", "r²SCAN+SOC single point with band energies (8 atoms, 4×4×4 k-mesh, with a search for the band edges over many further k-points): 34 s on 16 vCPUs (Intel Xeon).", "Together these used 13 vCPU-minutes.", "Of these, the runs added for a study of the band edges with spin–orbit coupling (methods run: r²SCAN+SOC) used 9.1 vCPU-minutes.", "A calculation may also rest on runs that weren't added for it."]}}